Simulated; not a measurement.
{"formula": "C22H24Er2O16", "space_group": "P-1", "property": "refractive index and optical absorption", "method": {"name": "r²SCAN+rVV10 by independent particles, moved to HSE06's gap, without excitons, local fields, phonons or spin–orbit coupling", "program": "our DFT code"}, "notes": ["Local fields would lower the index and the absorption most for light polarised perpendicular to its layers. In our tests on four layered semiconductors, that index less the one within the layers was 0.2 to 0.6 too high, so a large birefringence may be half the real one, and a small one many times too small or of the wrong sign. The 4f electrons of Er are held in the core, so every transition from or to them is missing, and the real crystal can absorb light below these onsets.", "Coordinates of k are in the reciprocal axes of the conventional cell.", "The remaining notes are on the crystal's structure and ground state.", "Er is calculated as trivalent, with its 4f electrons held in the core, so their moment and levels are left out. Its PAW file is pslibrary's, regenerated with an added f projector that was set by agreement with VASP.", "The gap in r²SCAN+rVV10 is usually too narrow, but the 4f levels that are left out, above all Pr's and Tb's, can really lie inside a wide gap, and make the real one narrower still."], "values": {"refractive_index_at_long_wavelengths": 1.71, "electronic_permittivity": 2.93, "refractive_index_at_589_nm": 1.75, "refractive_index_at_589_nm_by_polarisation": {"at 12° from a": 1.58, "at 30° from b": 1.82, "at 36° from c": 1.84}, "birefringence_at_long_wavelengths": 0.224, "birefringence_at_589_nm": 0.257, "abbe_number": 26, "onset_of_direct_absorption_at_1_per_μm_eV": 4.59, "onset_above_band_gap_eV": 0.07, "onset_of_direct_absorption_at_10_per_μm_eV": 4.59, "direct_absorption_at_589_nm_per_μm": 0, "efficiency_of_an_ideal_solar_cell_0.5_μm_thick_by_direct_absorption_percent": 0.0}, "structure": {"cell": {"a": 6.632, "b": 9.899, "c": 10.322, "alpha": 93.65, "beta": 106.59, "gamma": 108.64}, "sites": [["Er", "2i", 0.2375, 0.4171, 0.0777], ["H", "2i", 0.0334, 0.6549, 0.6927], ["H", "2i", 0.1245, 0.6046, 0.4219], ["H", "2i", 0.0851, 0.871, 0.3287], ["H", "2i", 0.1058, 0.8623, 0.9659], ["H", "2i", 0.1418, 0.4109, 0.5638], ["H", "2i", 0.2388, 0.7673, 0.0553], ["H", "2i", 0.1982, 0.8396, 0.5718], ["H", "2i", 0.3045, 0.6645, 0.6865], ["H", "2i", 0.1322, 0.1419, 0.8901], ["H", "2i", 0.3588, 0.261, 0.8876], ["H", "2i", 0.4083, 0.0531, 0.7557], ["H", "2i", 0.4125, 0.3302, 0.4523], ["C", "2i", 0.0292, 0.4706, 0.567], ["C", "2i", 0.1441, 0.5934, 0.6921], ["C", "2i", 0.1706, 0.128, 0.2313], ["C", "2i", 0.1895, 0.5381, 0.8257], ["C", "2i", 0.1819, 0.9644, 0.4094], ["C", "2i", 0.2432, 0.1028, 0.3756], ["C", "2i", 0.2445, 0.9469, 0.5457], ["C", "2i", 0.3636, 0.0669, 0.6491], ["C", "2i", 0.3658, 0.2227, 0.4786], ["C", "2i", 0.4241, 0.2054, 0.6156], ["C", "2i", 0.4537, 0.6638, 0.2775], ["O", "2i", 0.0073, 0.0325, 0.1422], ["O", "2i", 0.0326, 0.4898, 0.8772], ["O", "2i", 0.1133, 0.7659, 0.9771], ["O", "2i", 0.2199, 0.2467, 0.9098], ["O", "2i", 0.2762, 0.2504, 0.2084], ["O", "2i", 0.3811, 0.5354, 0.8892], ["O", "2i", 0.404, 0.6773, 0.1501], ["O", "2i", 0.4021, 0.5401, 0.3089]], "relaxed_in": "r²SCAN+rVV10", "starting_structure": "a measured one from the Crystallography Open Database"}, "ground_state": {"method": "r²SCAN+rVV10", "program": "our DFT code", "energy_above_hull_meV_per_atom": 113, "magnetic_order_without_4f_moments": "none"}, "notes_on_the_results": {"notes": ["Every transition is moved up by 0.79 eV, which makes the least direct gap 4.59 eV, as in HSE06. The band gap in HSE06 is 4.52 eV, and without phonons nothing is absorbed between the two.", "The transition across r²SCAN+rVV10's least direct gap, at the zone-boundary point k = (0, 0, 0.5), is weak: its Kane energy 2|p|²/m is 0.71 eV, as a mean over polarisations. The first transition at that point whose mean Kane energy is 1 eV or more lies 0.42 eV higher. But absorption is strong just above that gap, so the transition across the least direct gap doesn't describe the edge.", "Some polarisation reaches 1 per μm at 4.59 eV, and at 4.86 eV all of them do, a spread of 0.28 eV. The first polarisation lies at 27° from b and the last at 48° from a, 73° apart.", "Up to 12 eV, the mean ε₂, smoothed, has peaks of 3.4 at 5.3 eV, 2.4 at 5.7 eV, 2.1 at 7.3 eV and 1.1 at 8.0 eV.", "The onsets share the error of HSE06's gap. In our tests on crystals other than halides to which it gave 4 to 6 eV, HSE06 missed 14 measured band gaps by 0.4 eV on average, nearly always too narrow, and 28 edges of absorption by as much, either way."], "on_the_method": {"known_error": "We have no test with 4f electrons held in the core, and in our tests on 54 other crystals with direct gaps over 1.2 eV, it missed the refractive index measured below the gap by 3% on average."}}, "run_times": {"this_property": ["Our DFT code, HSE06 single point with band energies (64 atoms, 12 k-points, bands at 8 k-points): 4.8 min on 32 vCPUs (AMD EPYC).", "Our DFT code, r²SCAN+rVV10 single point with independent-particle optics, 2 runs (64 atoms, 32 k-points): 55 s (1 k-point for the optics, 105 empty bands) and 13 min (160 empty bands) on 16 vCPUs (AMD EPYC).", "Together these used 6.2 vCPU-hours."]}}